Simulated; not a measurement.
{"step": "Mo(N(CH3)2)3(NH3)* → Mo(N(CH3)2)3(NH2)* + H*", "face": "β-Mo₂N(001)", "about": "Part of a network of reactions for the thermal atomic layer deposition of Mo2N on itself. The slab was cut from the crystal at rev-vdW-DF2's lattice (a = 4.244, c = 7.987 Å), and is 10.3 Å thick, with its lowest 67% of atoms held and Mo and N outermost. In rev-vdW-DF2 it had the lowest surface energy of 12 endings with the film's own formula, of 8 low-index faces that aren't polar, each in its smallest cell. In rev-vdW-DF2's tests of this slab with Cl, CO and an adatom, a finer k-mesh than the energies' moved an energy of adsorption by up to 0.03 eV (1.3%), a wider cell (where the site was the same) by 0.01 eV (0.4%), and more held layers by 0.01 eV (0.6%), where the percentages are of those energies' mean size. In rev-vdW-DF2 3.5% of the bulk crystal's phonon modes are imaginary, down to 125i cm⁻¹, so it may distort, though this slab didn't. By that functional's static energies this ending would take up more N wherever the film is stable, so a lone fragment here binds to a face that would probably be partly covered. Vibrations are taken on a rigid slab, so by the reduced mass the stretch of a bond to one of its N, other than H's, can be a quarter or more too low. The film is taken to be this form of the crystal, though it may grow in another, or be amorphous.", "method": "Plane-wave PAW DFT in our DFT code. rev-vdW-DF2 made the structures and vibrations, from starts that learned potentials proposed, and r²SCAN+rVV10, optB88-vdW and RPBE are single points on those structures. optB88-vdW is close kin to rev-vdW-DF2, so their agreement shows little, and RPBE has no dispersion, so it binds large fragments too weakly. A star marks what is adsorbed. Each fragment is alone in its cell on a clean face, where a film that grows is crowded and rough. Energies are electronic, with no zero-point energy unless they say so. The slab is Mo108N54, with its lowest 108 atoms held, in a cell of 1.62 nm² by 30 Å, with a dipole correction. Its k-mesh is 2×2 shifted for structures and 2×2 shifted for energies, which are extrapolated from a Gaussian smearing of 0.2 eV. Each energy had a search for lower electronic states. rev-vdW-DF2's also tested for a magnet, and the other methods have spin only where it found one. Wavenumbers are with the slab held still, so by the reduced mass the stretch of a bond to one of its atoms is too low, by up to about half where that atom is much the lighter. Reactants and products are each at their lowest found, and apart, from runs that aren't among those timed here. Atoms count as bonded within 1.22 times the sum of their covalent radii plus 0.1 Å, and hollows of different stacking aren't told apart.", "search": "The learned potential PET-MAD began 18 scans and 40 guesses with the bonds half made, and refined the lowest, which it also tried at 24 other places. Another learned potential climbed from 32 copies of the lowest tops. DFT tried 2 of the lowest paths, and a lower one may exist. Moves between sites and conformers are taken to be faster than the step. One calculator jumped between all these structures, which is the likely cause of any warning on its trajectory's energy.", "known_errors": ["Against 15 barriers of small molecules on Ru, Rh, Ir and NiAl, derived from measurements (three are those of functionals that match molecular beams, one of them RPBE), the mean absolute error was 0.41 eV (46% of the mean size) in rev-vdW-DF2, 0.50 (55%) in r²SCAN+rVV10, 0.35 (39%) in optB88-vdW and 0.16 (18%) in RPBE. On average rev-vdW-DF2 put the 7 from the gas 0.56 eV (77%) too low, the 5 splittings on the surface 0.29 eV (31%) too low and the 3 recombinations 0.28 eV (22%) too high. In rev-vdW-DF2, 29 differences between them of over 0.2 eV (0.87 on average) were 58% off, and 86% had the right sign. So rev-vdW-DF2 missed our pass mark (0.2 eV and 25%, with differences under 50% off and 85% right in sign). RPBE met it. Trends between faces are barely tested. No measured case had a halogen, a precursor or a large ligand, or was on Mo or a silicide.", "In all 26 whole reactions that were checked against tabulated enthalpies (of metal halides, carbonyls and RuO₄), all four methods put the way from the gaseous precursor to the film too far uphill, by a mean 1.6 to 1.9 eV a molecule (47% to 57% of the mean size). Their spread doesn't show this error, and how it's shared among the steps is unknown.", "A random 162 steps were searched again on PET-MAD alone, about three times as hard and from another seed. In rev-vdW-DF2 its top was over 0.1 eV lower (about 14% of a typical barrier) in 24, and that much higher in 11. Only 10 of the lower ones were converged saddles that lead to the products, and those were at most 0.5 eV lower.", "As a test of the program alone, VASP made r²SCAN+rVV10 single points on the same structures for 1099 steps of smaller fragments without spin. Its barriers differed from our DFT code's by a mean 0.004 eV (0.6% of their mean size), and by at most 0.03."], "outcome": "The top is a saddle that was converged on DFT's forces, with a negative curvature along its mode. DFT relaxations from its two sides gave the structures before and after it. Those could stop at 0.05 eV/Å, so either may be a shelf and no true minimum.", "top_above_the_reactants_eV": {"rev-vdW-DF2": 1.04, "r²SCAN+rVV10": 0.82, "optB88-vdW": 1.08, "RPBE": 1.21, "range": "0.39 eV, 38% of their mean size (0.26 eV without RPBE)"}, "reaction_energy_eV": {"rev-vdW-DF2": -0.99, "r²SCAN+rVV10": -0.9, "optB88-vdW": -0.95, "RPBE": -1.02, "range": "0.12 eV, 12% of their mean size (0.09 eV without RPBE)", "signs": "agree"}, "rates": {"about": "By transition-state theory, at kT/h over the highest in free energy of the top and the two sides, with no tunnelling, diffusion or count of equivalent paths. Where two fragments meet, a constant is per site, and is to be multiplied by both coverages. The adsorbate's atoms vibrate harmonically on a rigid slab, with imaginary modes and those under 50 cm⁻¹ raised to that, which understates the entropy of what is loosely bound.", "°C": [200, 300, 400], "forward": {"rev-vdW-DF2_zero_point_change_to_the_top_eV": -0.09, "rev-vdW-DF2_prefactor_over_the_top_at_300_°C_per_s": "8.3e+11", "log10_rate_constant_per_s": {"rev-vdW-DF2": [1.9, 3.6, 4.8], "r²SCAN+rVV10": [4.2, 5.6, 6.5], "optB88-vdW": [1.5, 3.3, 4.6], "RPBE": [0.0, 2.1, 3.5], "range": [4.2, 3.5, 3.0], "range_without_RPBE": [2.7, 2.3, 1.9]}}, "backward": {"rev-vdW-DF2_zero_point_change_to_the_top_eV": 0.07, "rev-vdW-DF2_prefactor_over_the_top_at_300_°C_per_s": "1.7e+12", "log10_rate_constant_per_s": {"rev-vdW-DF2": [-10.1, -6.2, -3.5], "r²SCAN+rVV10": [-6.8, -3.5, -1.2], "optB88-vdW": [-10.1, -6.2, -3.5], "RPBE": [-12.3, -8.0, -5.0], "range": [5.5, 4.5, 3.8], "range_without_RPBE": [3.3, 2.7, 2.3]}}}, "in_rev-vdW-DF2": {"apart": {"Mo(N(CH3)2)3(NH3)*": "Mo to 4 Mo; N to 1 Mo (×3)", "Mo(N(CH3)2)3(NH2)*": "Mo to 4 Mo; N to 1 Mo (×3)", "H*": "H to 4 Mo"}, "along_the_path": {"before": {"eV_against_the_top_on_the_structures_mesh": -1.03, "parting_N29–H31_Å": 1.02, "bonded": "Mo to 4 Mo; N to 1 Mo (×3)"}, "top": {"eV_against_the_top_on_the_structures_mesh": 0.0, "parting_N29–H31_Å": 1.31, "bonded": "Mo to 4 Mo; N to 1 Mo (×3)"}, "after": {"eV_against_the_top_on_the_structures_mesh": -1.63, "parting_N29–H31_Å": 2.89, "bonded": "Mo to 4 Mo; N to 1 Mo (×3); H to 1 Mo"}}, "at_the_top": {"bonds_to_the_slab_Å": {"Mo1–Mo(s)": [2.84, 2.85, 2.95, 2.98], "N6–Mo(s)": [2.19], "N15–Mo(s)": [2.17], "N24–Mo(s)": [2.17]}, "own_bonds_Å": {"Mo1–N6": 2.19, "C2–N6": 1.47, "N6–C7": 1.48, "Mo1–N15": 2.31, "C11–N15": 1.48, "N15–C16": 1.47, "Mo1–N24": 2.33, "C20–N24": 1.47, "N24–C25": 1.48, "Mo1–N29": 2.07, "Mo1–H31": 2.05, "N29–H31": 1.31}, "bader_charge_e": -0.75, "bader_charges_e": {"Mo1": 1.1, "C2": 0.29, "N6": -1.07, "C7": 0.29, "C11": 0.3, "N15": -1.06, "C16": 0.31, "C20": 0.31, "N24": -1.06, "C25": 0.3, "N29": -1.08}, "work_function_eV": {"clean": 4.16, "with_it": 3.25}, "d_band_centre_of_the_bonded_atoms_when_clean_eV": -0.31, "moment_of_the_cell_μB": 0.58, "largest_move_of_a_slab_atom_Å": 0.16, "wavenumbers_cm-1": "1220i 62 77 80 100 120 149 153 168 174 178 185 195 201 239 247 262 279 288 290 295 308 350 373 383 423 429 452 495 498 519 523 544 580 598 677 747 882 885 904 976 983 984 1043 1045 1057 1071 1075 1083 1105 1108 1111 1148 1164 1168 1170 1240 1351 1358 1361 1381 1386 1391 1404 1412 1414 1422 1426 1434 1437 1440 1443 1448 1471 1487 1534 2722 2732 2828 2842 2854 2856 2872 2876 2889 2893 2926 2928 2943 2964 3035 3037 3166 3205 3390 3475", "structure_Å": "Mo1 0.00 0.00 1.87; C2 -2.85 -1.15 2.56; H3 -2.66 -1.16 3.65; H4 -3.95 -1.07 2.42; H5 -2.53 -2.08 2.13; N6 -2.19 0.01 1.93; C7 -2.90 1.15 2.54; H8 -4.00 1.00 2.42; H9 -2.69 1.21 3.63; H10 -2.64 2.09 2.08; C11 -0.67 3.28 2.61; H12 -0.20 4.28 2.60; H13 -0.93 3.03 3.66; H14 -1.61 3.39 2.05; N15 0.25 2.29 2.01; C16 1.56 2.74 2.52; H17 2.39 2.10 2.19; H18 1.55 2.82 3.63; H19 1.79 3.77 2.15; C20 1.56 -2.75 2.51; H21 2.38 -2.10 2.19; H22 1.56 -2.84 3.62; H23 1.80 -3.78 2.13; N24 0.25 -2.32 2.01; C25 -0.66 -3.33 2.60; H26 -0.92 -3.09 3.65; H27 -1.60 -3.45 2.03; H28 -0.18 -4.32 2.58; N29 1.54 -0.01 3.25; H30 1.95 0.83 3.68; H31 2.04 -0.01 2.03; H32 1.93 -0.84 3.68; Mo(s) -2.05 0.00 -0.26; Mo(s) 2.10 0.00 -0.24; Mo(s) 0.10 -2.02 -0.14; Mo(s) 0.10 2.01 -0.14"}}, "notes": ["Whatever has over nine atoms other than H is in a wider cell than the rest. Each energy is taken against its own cell's clean slab."], "doubts": ["Some of these results are doubtful; see the notes after them."], "notes_on_the_results": {"doubts": ["The top has a moment in r²SCAN+rVV10 that differs from rev-vdW-DF2's by over 2 μB, so that energy may include the slab's own magnetism."]}, "run_times": ["a search for a fragment's poses with the learned potential PET-MAD (194 atoms): 1,858 s on 16 vCPUs (Intel Xeon).", "a search for a step's saddles with the learned potential PET-MAD (194 atoms): 4,224 s on 16 vCPUs (AMD EPYC).", "a run of our DFT code that needed more memory (194 atoms): 6,183 s on 16 vCPUs (AMD EPYC).", "rev-vdW-DF2 search for a saddle and its ends in our DFT code, with the learned potential PET-MAD choosing the steps (194 atoms): 4,381 s on 32 vCPUs (AMD EPYC).", "rev-vdW-DF2 relaxation of a slab in our DFT code (162 atoms): 446 s on 16 vCPUs (Intel Xeon).", "rev-vdW-DF2 single point on a slab in our DFT code, with a search for lower electronic states, 3 runs (162 to 194 atoms): 199 to 903 s each on 16 vCPUs (AMD EPYC, Intel Xeon).", "r²SCAN+rVV10 single point on a slab in our DFT code, with a search for lower electronic states, 2 runs (162 to 194 atoms): 519 to 1,472 s each on 16 vCPUs (AMD EPYC, Intel Xeon).", "optB88-vdW single point on a slab in our DFT code, with a search for lower electronic states, 2 runs (162 to 194 atoms): 121 to 687 s each on 16 vCPUs (AMD EPYC).", "RPBE single point on a slab in our DFT code, with a search for lower electronic states, 2 runs (162 to 194 atoms): 101 to 932 s each on 16 vCPUs (Intel Xeon).", "searches for saddles and their ends with a learned potential, and not DFT (194 atoms): 27 s on one shared H100.", "rev-vdW-DF2 force constants of an adsorbate by finite differences in our DFT code, 6 runs (194 atoms): 3,052 to 12,985 s each on 16 vCPUs (AMD EPYC, Intel Xeon)."]}